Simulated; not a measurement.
{"formula": "Li8PbO6", "space_group": "R-3", "property": "point defect", "of": {"defect": "Li vacancy", "site": ["Li", "18f", 0.0199, 0.3712, 0.8787]}, "method": {"name": "HSE06 supercell at one k-point, with the atoms held where r²SCAN left them after a search in PBEsol, and corrected for its size", "program": "VASP 6.6.1, with our DFT code for the band gap and the permittivities, and pydefect 0.10.1 for the correction", "known_error": "This sort of defect wasn't checked systematically, but donors' levels deeper than 0.1 eV were 0.3 eV from measured ones on average, and anion vacancies' 0.5 eV; it binds localised holes less deeply than our study in r²SCAN, by up to 2 eV in the widest gaps."}, "notes": ["Charges from +1 to −1 were calculated, in a supercell of 90 atoms whose images lie 9.9 Å apart. There, at one mean-value k-point, away from Γ, VASP relaxed twelve defect structures with PBEsol, and then, with r²SCAN, the best at each charge that the defect held. A relaxation stops, often at its first step in the second functional, once it is predicted to gain under 4 meV more in the first or 8 meV in the second, and that gain is counted. One that runs out of steps may have up to 50 meV left. The size correction (after Kumagai and Oba) uses a static permittivity of 11.9 to 12.2 by axis. Of two sites it is on the one that is lowest at a charge of −1, by 0.45 eV in PBEsol. Its other charges were started only there, and on another site its levels may differ.", "The remaining notes are on the crystal's structure and ground state.", "The gap in r²SCAN is typically 20 to 30% too narrow, by our tests."], "caution": "Some of these results are doubtful; see the notes after them.", "structure": {"cell": {"a": 5.521, "c": 15.626}, "sites": [["Li", "6c", 0, 0, 0.3491], ["Li", "18f", 0.0199, 0.3712, 0.8787], ["Pb", "3a", 0, 0, 0], ["O", "18f", 0.0083, 0.3559, 0.7507]], "relaxed_in": "r²SCAN", "starting_structure": "a measured one from the Crystallography Open Database"}, "values": {"host_band_gap_eV": 4.08, "stable_charges": [1, 0, -1], "further_charges_may_be_stable": true, "transition_levels": [{"charges": "+1/0", "above_valence_band_eV": 0.34, "below_conduction_band_eV": 3.74}, {"charges": "0/-1", "above_valence_band_eV": 0.6, "below_conduction_band_eV": 3.48}]}, "ground_state": {"method": "r²SCAN", "program": "our DFT code", "energy_above_hull_meV_per_atom": 0, "magnetic_order": "none"}, "notes_on_the_results": {"notes": ["VASP then ran HSE06 on three of the defect's structures and on the perfect cell, with the atoms held. Those are the states that were stable in r²SCAN or might become so, and the hybrid hasn't tested any other charge. The valence-band top is the perfect cell's highest level, moved by r²SCAN's step from its k-point to the true top, and the gap of 4.1 eV is HSE06's by our DFT code. These values leave out spin–orbit coupling, which widens the ground state's gap by 0.02 eV.", "As the Fermi level rises through the gap, the defect's charge goes from +1 to 0, then −1. (+1/0) lies 0.34 eV above the valence-band top and 3.74 eV below the conduction-band bottom. (0/−1) lies 0.60 eV above the valence-band top and 3.48 eV below the conduction-band bottom.", "Counting from the valence-band top, the study from r²SCAN's energies, in the same gap, has (0/−1) at 1.15 eV. That study's energy at a charge of 0 isn't plain r²SCAN's, whose self-interaction tends to spread a carrier. The trapped hole's energy is taken from its orbital, as calculated in the same structure without that carrier.", "At a charge of −1, its 4 nearest O (at first 1.87 to 2.00 Å away) move about 0.15 Å outwards. At a charge of 0, with one unpaired electron and 79% of the atoms' spin on one O, its 4 nearest O (at first 1.87 to 2.00 Å away) move about 0.15 Å outwards. At a charge of +1, its 4 nearest O (at first 1.87 to 2.00 Å away) move by up to 0.4 Å outwards and 0.8 Å inwards, and two O have formed a bond of 1.57 Å.", "With self-interaction taken out, the study in r²SCAN traps a hole 1.15 eV from the valence-band top, at a charge of 0. Methods can differ by half an eV or more on such a carrier, even on one structure.", "No starting structure put a second hole into the first one's distortion, so a state with two may lie lower than any here, which would deepen its level or add one.", "The study in r²SCAN has these doubts, which the hybrid hasn't tested. With the Fermi level at the valence-band top, Pb on Li's site and a distant vacancy of Pb together cost 1.9 eV less, so there this vacancy may turn into such a pair.", "In the study in r²SCAN, the last hole at a charge of +1 is bound hardly more deeply, if at all, than one that traps itself in the perfect crystal, which gains 0.64 eV with its self-interaction avoided. So it may belong or pass to the host, and that charge may not be stable. In such a compound of Pb, HSE06's gap may be too wide as well as too narrow, and the levels' depths err with it."]}, "run_times": {"this_property": ["Our DFT code, r²SCAN single point (15 atoms, 4×4×4 k-mesh): 6 s on 4 vCPUs (AMD EPYC).", "Our DFT code, HSE06 single point with band energies (15 atoms, 50 k-points, bands at 2 k-points): 29 s on 16 vCPUs (AMD EPYC).", "Our DFT code, r²SCAN single point with band energies (15 atoms, 196 k-points, bands at 4 k-points): 7 s on 4 vCPUs (AMD EPYC).", "Our DFT code, r²SCAN DFPT Γ-point phonons, permittivity and Born charges with their ground state (15 atoms, 4×4×4 k-mesh, further k-points of its own for the field's response): 15 s on 16 vCPUs (AMD EPYC).", "pydefect, finite-size charge corrections, 20 runs: 2 to 6 s each on 4 vCPUs, summing to 59 s.", "Its runs, timed or not, include those on the perfect crystal, and the semilocal search for the defect's structures."]}}